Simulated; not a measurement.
{"series": "A molecule breaks one of a surface atom's bonds (the proton's relay: none; the surface: Si₀.₅Ge₀.₅(100)-(2×1), with one F on each dimer atom; the site: 3; the bond: to *Si (a back bond); the atom's end groups: F; the atom's bonds to the solid: 3)", "what_changes": "the etchant", "about": "These values are gathered from the members' own records, and the series may have further members that aren't given here. A pair of members is compared in the methods that have both. The methods disagree on it if two put it in opposite orders, each by more than any stated margin, and it's otherwise too close to tell if one is within that margin. Signs are counted likewise. A percentage is null where the mean size is within the margin. Agreement between methods doesn't show that they're right.", "quantities": [{"quantity": "the reaction energy, in eV", "methods_and_checks": ["Plane-wave PAW DFT on slabs in the DFT code, with no zero-point terms. A learned potential proposed the structures, r²SCAN+rVV10 converged them, and any other method is a single point on those. Where 17 saddles from the same search were set against experiments, mostly for small molecules on silicon and metals, r²SCAN+rVV10's energy from the gas was off by 0.38 eV on average (70% of their mean size), and too low in 16. Against seven measured activation energies of eliminations from silanes, halodisilanes and germanes in the gas, r²SCAN+rVV10 with zero-point terms was off by 0.18 eV on average (8%), and missed our mark on the changes between like reactions (0.28 eV off, or about 100% of their mean size). On those molecules ωB97M-V (7%) and CCSD(T) (5%) met our marks. The highest step of one atom's removal didn't predict the measured activation energies of eight whole etches of Si and SiO₂, and missed our mark. Three of those, all by halogens or their atoms, had a stage for which no path to a stable product was found, and the other five were off by 0.8 eV on average (about 80%). RPBE has no dispersion term, so can put a state that dispersion binds, as it does a large adsorbed molecule, far too high. The methods' agreement is therefore also counted without it."], "members": [{"member": "F₂", "note": "Its own record lists a doubt. A search for the etchant's first reaction there has a record of its own.", "r²SCAN+rVV10": -6.46, "HSE06-D3(BJ)": -6.13, "rev-vdW-DF2": -6.08, "RPBE": -5.44, "ωB97M-V": -6.49}, {"member": "HF", "note": "Its own record lists a doubt.", "r²SCAN+rVV10": -0.04, "HSE06-D3(BJ)": 0.23, "rev-vdW-DF2": 0.07, "RPBE": 0.45, "ωB97M-V": 0.01}], "agreement": {"margin": 0.03, "all methods but RPBE": {"on_each_member's_sign": {"agree": 1, "disagree": 1}, "on_each_pair's_order": {"agree": 1, "disagree": 0}}, "all methods": {"on_each_member's_sign": {"agree": 1, "disagree": 1}, "on_each_pair's_order": {"agree": 1, "disagree": 0}}, "HSE06-D3(BJ) against r²SCAN+rVV10": {"on_each_member's_sign": {"agree": 1, "disagree": 1}, "on_each_pair's_order": {"agree": 1, "disagree": 0}, "mean_difference": 0.3, "mean_absolute_difference_as_percent_of_the_mean_size": 9.2, "mean_absolute_difference_in_changes_between_members_as_percent_of_their_mean_size": 0.9}, "rev-vdW-DF2 against r²SCAN+rVV10": {"on_each_member's_sign": {"agree": 1, "disagree": 1}, "on_each_pair's_order": {"agree": 1, "disagree": 0}, "mean_difference": 0.245, "mean_absolute_difference_as_percent_of_the_mean_size": 7.5, "mean_absolute_difference_in_changes_between_members_as_percent_of_their_mean_size": 4.2}, "ωB97M-V against r²SCAN+rVV10": {"on_each_member's_sign": {"agree": 1, "disagree": 0, "too_close_to_tell": 1}, "on_each_pair's_order": {"agree": 1, "disagree": 0}, "mean_difference": 0.01, "mean_absolute_difference_as_percent_of_the_mean_size": 1.2, "mean_absolute_difference_in_changes_between_members_as_percent_of_their_mean_size": 1.2}, "RPBE against r²SCAN+rVV10": {"on_each_member's_sign": {"agree": 1, "disagree": 1}, "on_each_pair's_order": {"agree": 1, "disagree": 0}, "mean_difference": 0.755, "mean_absolute_difference_as_percent_of_the_mean_size": 23.2, "mean_absolute_difference_in_changes_between_members_as_percent_of_their_mean_size": 8.3}}}]}